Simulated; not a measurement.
{"formula": "Ba4AsO", "space_group": "Cm", "property": "one free layer's structure and bands, and the energy to peel it off the crystal", "method": {"name": "r²SCAN+rVV10", "program": "dft", "known_error": "Layers with moments or a Hubbard U are all but untested against measurement, and in our tests of r²SCAN+rVV10 on others its exfoliation energies lay within the wide scatter of measurements for three crystals and 35% under the one measurement for a fourth, and of gapless layers only graphene has been compared, whose work function it put 0.3 eV too low."}, "notes": ["Energies are for each Å² that the layer has in the crystal.", "The layer is polar, so its work functions are for its lower face and then its upper one, by the heights in its structure.", "The layer's values leave out spin–orbit coupling.", "The free layer keeps the order of spins that it has within the crystal, though the crystal as a whole is antiferromagnetic, and no other was tried.", "r²SCAN can give a metal moments that the real one lacks, so the layer's may be false, and so may the bands that it has with them.", "The layer was relaxed with about 14 Å of vacuum between its images, keeping its symmetry, and wasn't tested for distortions or unstable vibrations. Its cell is converged to about 0.3% by its stress, with any steps made between relaxations in fixed cells.", "The space group and the ground state are the bulk crystal's, as are the sizes of the errors in the later notes, though their warnings about the method hold for the layer too.", "The remaining notes are on the crystal's structure and ground state.", "r²SCAN+rVV10 can give a metal moments that are too large, or that the real one lacks, and can choose the wrong order."], "caution": "Some of these results are doubtful; see the notes after them.", "structure": {"free_layer": {"layer_group_in_its_standard_setting": "pm11", "cell": {"a": 4.493, "b": 6.348, "gamma": 90.0}, "columns": ["element", "x", "y", "height_Å"], "atoms": [["Ba", 0.0, 0.0049, -3.351], ["Ba", 0.0, 0.5221, -1.077], ["Ba", 0.5, 0.9913, 0.298], ["Ba", 0.0, 0.4884, 3.351], ["As", 0.5, 0.4876, 1.206], ["O", 0.0, 0.9294, -1.047]], "relaxed_in": "r²SCAN+rVV10"}, "bulk_crystal": {"cell": {"a": 17.916, "b": 4.649, "c": 6.428, "beta": 90.56}, "sites": [["Ba", "2a", 0, 0, 0], ["Ba", "2a", 0.1316, 0, 0.5209], ["Ba", "2a", 0.3746, 0, 0.4903], ["Ba", "2a", 0.7022, 0, 0.9877], ["As", "2a", 0.755, 0, 0.4833], ["O", "2a", 0.1308, 0, 0.918]], "relaxed_in": "r²SCAN+rVV10", "starting_structure": "a calculated one from the Alexandria database"}}, "values": {"exfoliation_energy_meV_per_Å2": 36.1, "exfoliation_energy_meV_per_atom": 180, "layer_band_gap_eV": 0.0, "layer_states_at_fermi_level_per_eV_per_atom": 0.37, "layer_work_function_eV": [2.05, 2.48], "layer_step_in_vacuum_level_eV": 0.42, "layer_magnetic_order": "ferromagnetic", "layer_net_moment_μB_per_formula_unit": 0.33, "layer_thickness_between_outermost_nuclei_Å": 6.7, "layer_strain_when_freed_percent": {"least": -3.4, "greatest": -1.2}, "layer_spacing_in_the_crystal_Å": 8.96, "shortest_contact_between_layers_Å": 4.53}, "ground_state": {"method": "r²SCAN+rVV10", "program": "dft", "energy_above_hull_meV_per_atom": 91, "magnetic_order": "antiferromagnetic"}, "notes_on_the_results": {"notes": ["Those differ slightly, which adds to the error of any difference between the runs, and can by itself fail a check.", "The shortest contact between the crystal's layers is Ba–Ba, which may be partly a chemical bond, unlike those in the van der Waals crystals of our tests."]}, "run_times": {"this_property": ["r²SCAN+rVV10 single point, 3 runs (12 atoms, 432 k-points, spin-polarised): 78 s to 3.0 min each on 16 vCPUs (AMD EPYC), summing to 6.2 min.", "r²SCAN+rVV10 single point, 3 runs (6 atoms, spin-polarised, cell with vacuum): from 5.7 min (108 k-points) to 6.9 min (117 k-points) on 16 vCPUs (AMD EPYC), summing to 19 min.", "r²SCAN+rVV10 relaxation in a fixed cell, with its SCF unconverged, 3 runs (6 atoms, 108 k-points, spin-polarised, cell with vacuum): from 9.6 min to 13 min (both of those: 2 steps) on 16 vCPUs (AMD EPYC), summing to 33 min.", "r²SCAN+rVV10 relaxation in a fixed cell, 10 runs (6 atoms, 108 k-points, cell with vacuum): from 72 s (3 steps) to 17 min (spin-polarised, 7 steps) on 16 vCPUs (AMD EPYC), summing to 90 min.", "r²SCAN+rVV10 single point with band energies, 3 runs (6 atoms, 117 k-points, bands at 124 k-points, spin-polarised, cell with vacuum): 4.6 to 13 min each on 16 vCPUs (AMD EPYC), summing to 22 min.", "Together these used 45 vCPU-hours."]}}